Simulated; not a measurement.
{"formula": "GaSe", "space_group": "R3m", "property": "a calculation that gave no result", "of": {"calculation": "a search for hops in a learned potential", "settings": {"ion": "Se", "by": "vacancy"}}, "method": {"name": "a search for hops in a learned potential, for the crystal as relaxed in r²SCAN+rVV10", "program": "UPET 0.3.1, and the DFT code"}, "notes": ["The remaining notes are on the crystal's structure and ground state.", "The gap in r²SCAN+rVV10 is typically 20 to 30% too narrow, by our tests."], "structure": {"cell": {"a": 3.755, "c": 24.095}, "sites": [["Ga", "3a", 0, 0, 0], ["Ga", "3a", 0, 0, 0.1009], ["Se", "3a", 0, 0, 0.2853], ["Se", "3a", 0, 0, 0.4823]], "relaxed_in": "r²SCAN+rVV10", "starting_structure": "a calculated one from the Materials Project"}, "ground_state": {"method": "r²SCAN+rVV10", "program": "dft", "energy_above_hull_meV_per_atom": 0, "magnetic_order": "none"}, "notes_on_the_results": {"notes": ["No barrier is given for Se by vacancies, since the search in the learned potential failed to reach the saddle of a hop that may decide the barrier, and a second search, in PET-OMat, gave no sound path either. So DFT had no sound path to calculate. The search ran in the learned potential PET-MAD, in a supercell of 64 atoms that repeats every 11.8 Å, with the crystal's lattice held. The vacancy and its saddles were then relaxed again in a cell of 256 atoms (19.1 Å), whose energies are given. The potential has no notion of charge. The vacancy is lowest at Se1. It is 0.03 eV higher at Se2. Energies are counted from the vacancy's lowest form. The vacancy's lowest hops are one from Se1 to Se1, of 3.76 Å along a, with its saddle at 1.79 eV; one from Se1 to Se2, of 4.75 Å along c, at 2.67 eV; one from Se1 to Se2, of 3.94 Å, at 3.44 eV. Of 6 candidate hops, 3 were followed to a saddle. As the potential relaxes them, without DFT, the hops that it followed to a saddle cross the crystal in the ab plane at 1.79 eV, which is at best an upper limit. That figure doesn't count as a value. Halfway along, and roughly relaxed by the potential in the smaller cell, one hop whose saddle wasn't reached lies at 1.69 eV. The search broke down there, so that is no result. Every barrier, place, length and energy here, but the perfect crystal's, comes from structures that the learned potential relaxed and DFT didn't. Fixed settings of the search for hops, unless a run says otherwise: BFGS relaxes the defect's forms to 0.015 eV/Å or for 150 steps, whichever comes first. A band starts with 5 to 9 images between its ends, and has springs of 1 eV/Å² and the improved tangent. FIRE moves it to 0.3 eV/Å or for 25 steps, and then, with its top image climbing and looser limits for the others, to 0.04 eV/Å or for 80 steps. A band that passes a resting place is split there. A top image that hasn't settled is then moved on its own, by BFGS. A hop is given up if its ends relax to other places, if over 0.12 eV/Å is left on its top image, or if an atom jumps over 2.2 Å between images. In a larger cell BFGS relaxes each form and saddle to 0.01 eV/Å or for 110 steps, with a saddle kept from moving along its band. Any band still running 120 minutes into the search is stopped, and so is any relaxation at 180 minutes. Within one search, any second potential only recalculates the energies, with no atom moved, and its figures aren't given here."]}, "run_times": {"this_calculation": ["The learned potential PET-MAD, relaxations and nudged elastic bands for a vacancy's hops (63 atoms, at least 3 paths, minima and saddles relaxed again with 255 atoms): 9.3 min on 16 vCPUs (AMD EPYC).", "The learned potential PET-OMat, relaxations and nudged elastic bands for a vacancy's hops (63 atoms, at least 4 paths, minima and saddles relaxed again with 255 atoms): 8.9 min on 16 vCPUs (Intel Xeon).", "Together these used 4.8 vCPU-hours."]}}